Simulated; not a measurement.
{"formula": "Hf3Co2IrGa3", "space_group": "P-62m", "property": "electric field gradients and quadrupole couplings", "method": {"name": "r²SCAN", "program": "dft", "known_error": "These runs use the DFT code's usual PAW data, as the ground state did."}, "notes": ["The gradients are for atoms at rest. Vzz is the tensor's principal value of largest size. A coupling is the size of eQVzz/h, for the isotope's tabulated quadrupole moment Q (Stone, IAEA, INDC(NDS)-0833, 2021).", "Spin–orbit coupling is left out, which can move the gradients at and beside Hf and Ir. In our tests it moved some heavy elements' by next to nothing, and Bi's in Bi₂Se₃ by over half.", "The remaining notes are on the crystal's structure and ground state.", "r²SCAN puts the magnetic metals Cr, Fe and Co too low in energy beside many of their compounds, so one that has been made can seem unstable, most of all where that element is among its competing phases.", "r²SCAN can give a metal moments that are too large, or that the real one lacks, and can choose the wrong order."], "caution": "Some of these results are doubtful; see the notes after them.", "structure": {"cell": {"a": 7.07, "c": 3.265}, "sites": [["Hf", "3f", 0.3966, 0, 0], ["Co", "2d", "1/3", "2/3", 0.5], ["Ir", "1a", 0, 0, 0], ["Ga", "3g", 0.7187, 0, 0.5]], "relaxed_in": "r²SCAN", "starting_structure": "a calculated one from the Open Quantum Materials Database"}, "values": {"sites": {"Hf": {"Vzz_1e21_V_per_m2": 4.99, "asymmetry": 0.13, "isotope": "177Hf", "quadrupole_coupling_size_MHz": 407, "highest_NQR_line_MHz": 87.0}, "Co": {"Vzz_1e21_V_per_m2": 8.32, "asymmetry": 0.0, "isotope": "59Co", "quadrupole_coupling_size_MHz": 84.5, "highest_NQR_line_MHz": 18.1}, "Ir": {"Vzz_1e21_V_per_m2": 40.8, "asymmetry": 0.0, "Vzz_axis": "along c", "isotope": "191Ir", "quadrupole_coupling_size_MHz": 805, "highest_NQR_line_MHz": 402}, "Ga": {"Vzz_1e21_V_per_m2": 5.69, "asymmetry": 0.03, "isotope": "69Ga", "quadrupole_coupling_size_MHz": 23.5, "highest_NQR_line_MHz": 11.8}}}, "ground_state": {"method": "r²SCAN", "program": "dft", "energy_above_hull_meV_per_atom": 36, "magnetic_order": "ferrimagnetic"}, "notes_on_the_results": {"notes": ["By Löwdin's projections in the DFT code, Ir's d orbitals hold 8.02 electrons, and dxy + dx²−y² − (dxz + dyz)/2 − dz² is +0.13, with z along the axis of Vzz. These counts move charge from anions to cations, so they compare only between sites with like neighbours, and to about 0.03 electron. A positive imbalance makes Vzz more positive, but uneven p orbitals, which aren't counted, often outweigh it.", "The gradient at Ir is less sure than the known error says.", "At Hf, Co and Ga, a coarser mesh of k-points may change the gradient by up to a quarter, or by 0.04 × 10²¹ V/m² where it is small.", "The gradients are those of the magnetic state, whose order, uneven filling of the orbitals or slight distortion can give a site a gradient or an asymmetry that the structure's symmetry forbids. Where it makes a site's atoms differ, the largest is given. Vzz runs from +8.01 to +8.32 at Co. An NQR line leaves out the hyperfine field of that order, which would split it."]}, "run_times": {"this_property": ["r²SCAN single point with electric field gradients (9 atoms, 3,600 k-points, spin-polarised): 86 s on 16 vCPUs (Intel Xeon).", "r²SCAN single point with electric field gradients on a coarser k-mesh as a check (9 atoms, 1,539 k-points, spin-polarised): 94 s on 16 vCPUs (Intel Xeon).", "r²SCAN single point (9 atoms, 735 k-points, spin-polarised): 57 s on 16 vCPUs (AMD EPYC).", "Together these used 63 vCPU-minutes."]}}